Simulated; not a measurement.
{"formula": "CoTaWO6", "space_group": "P4_2nm", "property": "altermagnetism and spin splitting", "method": {"name": "r²SCAN+U (U = 2.3 eV on Co and 3 eV on W)", "program": "dft", "known_error": "Its classing of a given order agreed with a second analysis for all 137 antiferromagnets in our tests, so it is as sure as the calculated order and structure."}, "notes": ["In the calculated order, spins are parallel out to 3.11 Å, and opposed in half of the Co–W pairs at 3.65 Å and in all of the Co–Co pairs at 4.67 Å. The real crystal's pattern can be another.", "The values leave out spin–orbit coupling.", "The remaining notes are on the crystal's structure and ground state.", "The gap in r²SCAN+U may be too narrow, but a U on Mo or W can also open a gap in a crystal that is really a metal.", "The magnetic orders were compared without spin–orbit coupling, which is strong on W, and can change which is lowest.", "r²SCAN+U can choose the wrong magnetic order, or give one to a crystal that really has none."], "caution": "The crystal's structure or ground state is in some doubt; see the notes after the results.", "structure": {"cell": {"a": 4.673, "c": 9.316}, "sites": [["Co", "2a", 0, 0, 0], ["Ta", "2a", 0, 0, 0.3369], ["W", "2a", 0, 0, 0.6662], ["O", "4c", 0.1923, 0.1923, 0.4979], ["O", "4c", 0.204, 0.204, 0.8247], ["O", "4c", 0.2109, 0.2109, 0.1763]], "relaxed_in": "r²SCAN+U (U = 2.3 eV on Co and 3 eV on W)", "starting_structure": "a calculated one from the Alexandria database"}, "values": {"is_altermagnet": false, "largest_spin_moment_within_a_sphere_μB": 2.59, "best_other_order_less_best_altermagnet_meV_per_magnetic_atom": -4.2}, "ground_state": {"method": "r²SCAN+U", "program": "dft", "energy_above_hull_meV_per_atom": 15, "magnetic_order": "antiferromagnetic"}, "notes_on_the_results": {"notes": ["It isn't an altermagnet, since a translation takes one spin's atoms to the other's, which makes the two spins' bands the same at every k-point. Of the orders that were searched, the best altermagnet lies 4.2 meV per Co or W atom higher.", "The remaining notes are on the crystal's structure and ground state.", "The lowest calculated mixture of competing phases rests on the fitted energy of Co, with which that metal's compounds are usually off by 0.1 eV for each of its atoms, and seldom by over 0.3. Alloys and other metal-rich compounds of Co are left out in r²SCAN+U, and one of them might lower the mixture."]}}